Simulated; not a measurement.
{"formula": "LaInTe2", "space_group": "R3m", "property": "Bader charges", "method": {"name": "r²SCAN+rVV10, with Bader's analysis of the density", "program": "our DFT code", "known_error": "In our tests on over 100 crystals, our DFT code's and VASP's mean charges of an element differed by 0.01 e in the median, and by about 0.3 e at most, in perchlorates, where our DFT code's match a calculation with all the electrons."}, "notes": ["A Bader charge is not an oxidation state: in a salt it's usually smaller, and in an alloy it also counts how the atoms share the space.", "Our own script averages the atoms' charges, and gives any maximum of the density on a bond between two like atoms of a non-metal or metalloid to those atoms.", "The values leave out spin–orbit coupling.", "The remaining notes are on the crystal's structure and ground state.", "The crystal lies 148 meV per atom above another structure of this formula, one from Alexandria in space group Amm2.", "Without spin–orbit coupling, a narrow gap in r²SCAN+rVV10 of a compound of Sb, Te, Hg or Tl can be too wide as well as too narrow."], "values": {"mean_charges_e": {"La": 1.71, "In": 0.55, "Te": -1.13}, "mean_basin_volumes_Å3": {"La": 23.7, "In": 32.8, "Te": 46.1}}, "structure": {"cell": {"a": 4.582, "c": 24.551}, "sites": [["La", "3a", 0, 0, 0], ["In", "3a", 0, 0, 0.1697], ["Te", "3a", 0, 0, 0.4072], ["Te", "3a", 0, 0, 0.5898]], "relaxed_in": "r²SCAN+rVV10", "starting_structure": "a calculated one from the Alexandria database"}, "ground_state": {"method": "r²SCAN+rVV10", "program": "our DFT code", "energy_above_hull_meV_per_atom": 148, "magnetic_order": "none"}, "run_times": {"this_property": ["Our DFT code, r²SCAN+rVV10 single point with Bader charges (4 atoms, 256 k-points): 34 s on 4 vCPUs (Intel Xeon)."]}}